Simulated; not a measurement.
{"formula": "Sc4BiPTe2", "space_group": "P2/m", "property": "orbital make-up of the electronic states", "method": {"name": "r²SCAN, with Löwdin's projections of the states", "program": "our DFT code", "known_error": "In our tests on 61 crystals, our DFT code and VASP agreed within 0.05 eV on a centre and 1 point on a share nine times in ten, but another choice of orbitals often changes a share by 10 to 60% of itself, and typically moves a centre by 0.1 eV, or by 0.3 for an early metal's d and 0.7 for a metal's p."}, "notes": ["Our DFT code projects the states on free atoms' orbitals, made orthogonal by Löwdin's method, and our own script averages over energy, so counts and shares are approximate.", "A shell's centre is the mean energy of the middle 80% of its filled states, over all its element's atoms, and its marks are the means around their 10% and 90% points. Its count includes its share of the bonds, so a formally empty shell has one too.", "Energies are from the Fermi level, and states are counted down to −17 eV. A shell may have gaps between its marks, so its centre is a mean and needn't be a level. Weight in a distant band can pull a mark far out, and the centre too.", "Densities of states are of both spins, and are converged to about 5%, except beside narrow peaks and in dips. Those at the Fermi level are averaged over about 0.1 eV, so beside a steep edge they take in its tail.", "The rest of the states lies in shells that aren't named, such as most elements' outer s, or in no orbital, as between the atoms. Most metals' empty p shells aren't projected on, so their neighbours' counts and shares take in part of that weight.", "The d shell of Sc is wide enough to take in part of the neighbours' states, so its weight in the filled states and at the Fermi level can be too high.", "These states are calculated without spin–orbit coupling, which would split Bi 6p and Te 5p."], "values": {"filled_shells": {"Sc 3d": {"electrons_per_atom": 1.9, "centre_eV": -2.68, "lower_mark_eV": null, "upper_mark_eV": -0.2}, "Bi 6s": {"electrons_per_atom": 1.6, "centre_eV": -11.49, "lower_mark_eV": -12.0, "upper_mark_eV": -10.5}, "Bi 6p": {"electrons_per_atom": 4.0, "centre_eV": -2.89, "lower_mark_eV": -4.9, "upper_mark_eV": -1.6}, "P 3p": {"electrons_per_atom": 4.1, "centre_eV": -3.55, "lower_mark_eV": -5.0, "upper_mark_eV": -2.6}, "Te 5s": {"electrons_per_atom": 1.7, "centre_eV": -12.29, "lower_mark_eV": -13.1, "upper_mark_eV": -11.0}, "Te 5p": {"electrons_per_atom": 4.7, "centre_eV": -3.94, "lower_mark_eV": -5.5, "upper_mark_eV": -2.2}}, "states_at_the_fermi_level_per_eV_per_atom": 0.52, "mean_states_per_eV_per_atom_in_ranges_from_the_fermi_level": {"−1.5 to 0 eV": 0.22, "−0.3 to 0 eV": 0.48, "0 to 0.3 eV": 0.52, "0 to 1.5 eV": 1.0}, "shares_at_the_fermi_level_percent": {"Sc 3d": 86, "Te 5p": 4, "Bi 6p": 2, "P 3p": 1, "the rest": 7}, "states_at_the_fermi_level_per_eV_per_atom_of_its_element": {"Sc 3d": 0.9, "Bi 6s": 0.005, "Bi 6p": 0.081, "P 3p": 0.044, "Te 5s": 0.004, "Te 5p": 0.082}}, "structure": {"cell": {"a": 7.111, "b": 4.046, "c": 7.125, "beta": 109.13}, "sites": [["Sc", "2m", 0.2145, 0, 0.7153], ["Sc", "2n", 0.2266, 0.5, 0.2709], ["Bi", "1a", 0, 0, 0], ["P", "1f", 0, 0.5, 0.5], ["Te", "1e", 0.5, 0.5, 0], ["Te", "1g", 0.5, 0, 0.5]], "relaxed_in": "r²SCAN", "starting_structure": "a calculated one from the Alexandria database"}, "ground_state": {"method": "r²SCAN", "program": "our DFT code", "energy_above_hull_meV_per_atom": 71, "magnetic_order": "none"}, "notes_on_the_results": {"notes": ["Part of Sc 3d lies far down, among the s bands, which pull its lower mark down to −7.2 eV, so that isn't given as a value.", "Within 1.5 eV of the Fermi level the density of states, per eV and atom and averaged over about 0.1 eV, is highest (2.39) at the upper end of that range. Within 1.5 eV of the Fermi level it is lowest (0.083) at −0.90 eV."]}, "run_times": {"this_property": ["Our DFT code, r²SCAN single point with density of states (8 atoms, 324 k-points, 1,600-point k-mesh for the density of states): 37 s on 16 vCPUs (AMD EPYC)."]}}